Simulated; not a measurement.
{"material": "amorphous C₆₄B₁₈Si₁₈ at 2.051 g/cm³", "nominal_atomic_percent": {"B": 18.0, "C": 64.0, "Si": 18.0}, "how_its_cells_were_made": "Learned potentials (NEPs) cooled 6 melts of about 100 atoms (starting temperature 3300 to 3800 K) at 7.8 to 120 K/ps, at the stated density. Of several coolings of each, the amorphous one of lowest energy was annealed by the learned potential PET-MAD. The amorphous ones were 5 from NEP89. VASP, in r²SCAN+rVV10 without spin, then relaxed each glass's atoms at 0 K. Springs hindered gas molecules from forming while it was hot. The density is an input. So fast a quench leaves far more dangling bonds than a real film has, and the composition may really crystallise or unmix.", "remarks": ["Some of these results are doubtful; see the notes after them."], "cell": "Number 1 of 5. One cell's values scatter about the glass's.", "atoms_in_the_cell": {"B": 18, "C": 64, "Si": 18}, "structure": {"method": "A learned potential's quench, last relaxed in r²SCAN+rVV10 by our DFT code.", "cubic_cell_side_angstrom": 10.595, "positions_angstrom": {"B": [[1.89, 5.39, 5.99], [4.42, 5.37, 10.31], [0.92, 3.62, 6.85], [3.52, 2.89, 10.07], [4.94, 6.9, 7.77], [0.74, 3.58, 9.93], [2.81, 9.05, 3.8], [10.12, 9.28, 6.12], [8.53, 4.4, 3.6], [1.52, 7.0, 3.17], [6.03, 8.51, 2.51], [1.67, 0.1, 2.36], [9.49, 2.94, 5.79], [3.54, 5.78, 1.56], [3.39, 0.46, 5.93], [7.5, 10.29, 5.83], [6.93, 5.77, 6.27], [10.4, 10.14, 7.66]], "C": [[8.94, 1.05, 4.08], [0.4, 7.45, 4.25], [6.73, 9.74, 2.23], [4.7, 5.46, 7.17], [7.65, 9.39, 10.45], [5.37, 7.2, 2.6], [1.96, 2.69, 6.08], [8.5, 4.01, 5.23], [4.32, 7.78, 8.97], [9.44, 4.1, 8.27], [8.99, 6.56, 5.46], [2.77, 10.54, 3.46], [10.07, 3.1, 7.26], [1.8, 1.8, 4.92], [1.51, 5.09, 7.36], [7.56, 0.92, 4.72], [9.87, 4.03, 9.71], [10.39, 5.36, 2.16], [2.59, 5.23, 4.74], [3.1, 2.7, 6.9], [4.99, 6.74, 9.81], [8.42, 5.29, 6.12], [6.41, 8.66, 10.01], [3.95, 6.97, 2.5], [2.07, 5.5, 1.09], [5.94, 9.21, 7.67], [1.12, 5.92, 2.05], [7.83, 9.8, 1.21], [8.87, 5.24, 7.67], [3.11, 0.74, 8.53], [1.22, 2.23, 9.32], [1.84, 4.75, 10.36], [9.69, 5.45, 3.39], [7.75, 4.17, 2.16], [1.92, 9.13, 5.14], [9.18, 10.25, 1.72], [5.26, 9.07, 9.05], [8.25, 7.76, 5.88], [2.63, 9.49, 0.08], [1.67, 9.89, 0.99], [0.59, 1.5, 4.27], [6.22, 7.33, 10.3], [8.43, 6.24, 10.59], [6.99, 7.28, 6.4], [7.17, 6.5, 0.4], [9.93, 6.49, 4.4], [9.87, 1.81, 4.78], [3.28, 4.42, 9.67], [8.6, 9.13, 5.8], [0.6, 8.5, 5.2], [5.59, 3.79, 5.37], [3.54, 4.49, 4.44], [0.44, 0.69, 3.07], [9.61, 0.4, 2.89], [4.58, 3.58, 4.44], [6.45, 10.33, 7.04], [2.52, 9.82, 6.17], [4.8, 4.87, 1.15], [3.0, 1.02, 4.47], [3.84, 1.39, 7.16], [5.64, 4.96, 6.26], [2.9, 7.7, 3.13], [6.0, 7.86, 7.16], [2.55, 1.86, 9.36]], "Si": [[1.87, 9.95, 7.89], [4.4, 3.05, 1.31], [4.2, 10.45, 9.87], [6.81, 2.53, 1.64], [9.27, 9.11, 9.27], [2.48, 8.13, 9.29], [0.0, 1.47, 8.12], [6.43, 0.73, 3.19], [3.29, 4.39, 7.8], [10.48, 9.49, 0.65], [9.29, 6.66, 8.95], [1.06, 6.07, 9.04], [9.18, 4.78, 0.79], [7.03, 2.6, 5.67], [4.39, 1.93, 3.47], [5.69, 1.78, 10.14], [6.34, 5.64, 1.82], [5.81, 1.47, 7.5]]}}, "density": {"method": "It's an input.", "g_per_cm3": 2.05}, "pressure": {"method": "The static pressure at that density, in r²SCAN+rVV10 by our DFT code.", "known_error": "It was within 1.5 GPa of VASP's in 19 films. It depends on the quench, and isn't a prediction of a deposited film's stress.", "gpa": -7.8}, "thermal_conductivity": {"method": "Calculated by the harmonic theory of Allen and Feldman, in r²SCAN+rVV10 without spin, by our plane-wave PAW DFT code. That relaxed the cell's atoms again at its volume, to 0.003 eV/Å, and found its force constants by perturbation theory, at 500 eV and the k-point (¼, ¼, ¼). They were interpolated to 4×4×4 wavevectors. The long-ranged forces of the Born charges are left out in this cell, where the filled and empty levels at that k-point, which may be a defect's, lie within 0.5 eV, and the levels there are smeared by 0.05 eV. A mode's diffusivity sums its couplings to the others by the heat flux, and we gave that sum's delta function a Gaussian's standard deviation of 2 meV, which is four spacings of the lower half of the modes. The modes have Bose–Einstein statistics, and the structure is frozen at every temperature. Anharmonicity, the long free paths of sound waves, any electrons' heat and a film's interfaces are left out.", "known_error": "It failed its check, and can read far too low. For 17 films of silicon nitride, silicon and carbon at room temperature, it gave a median 0.7 of the measured value, and 0.4 to 1.0 for eight in ten. It told them apart no better than one constant does. Hydrogenated silicon came out at a third of the measured value, and a bulk diamond-like carbon at under a tenth. Three carbon films read 0.8 to 1.5 at room temperature, and 0.4 to 0.9 at 100 K.", "cautions": ["Some of these results are doubtful; see the notes after them."], "at_300_k_w_per_m_k": 1.05, "along_x_y_and_z_at_300_k_w_per_m_k": [1.07, 1.04, 1.05], "by_temperature_w_per_m_k": {"100 K": 0.392, "150 K": 0.626, "200 K": 0.809, "250 K": 0.948, "300 K": 1.05, "400 K": 1.19, "500 K": 1.27, "600 K": 1.33}, "notes_on_the_results": {"cautions": ["In this cell, halving or doubling the Gaussian changes the value at 100 K by 12%."]}}, "notes_on_the_results": {"remarks": ["1 of the 6 melts ended with crystallites or stacked layers, and is left out."]}, "run_times": ["r²SCAN+rVV10 relaxation, perturbation theory and Allen–Feldman sums in our DFT code (100 atoms): 372 s on 16 vCPUs (AMD EPYC)."]}